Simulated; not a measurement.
{"formula": "C", "space_group": "Fd-3m", "property": "Seebeck coefficient against doping and temperature", "of": {"carriers": "holes"}, "method": {"name": "Boltzmann equation at a constant relaxation time, on HSE06's bands with spin–orbit coupling, as our own script fitted them to its levels and r²SCAN's", "program": "The DFT code and BoltzTraP2 26.3.1", "known_error": "In our only tests with gaps over 1 eV in r²SCAN, on three oxides and TiCoSb, whose gaps reach 2.2 eV, it fell short of all 14 measured coefficients, typically by a third."}, "notes": ["BoltzTraP2 interpolated the bands from 325 k-points that symmetry leaves distinct, and misses further points near the edges by about 2 meV.", "Each mass is that of one parabolic band with as many holes and the same conductivity or Seebeck coefficient.", "While one sign of carrier conducts, the coefficient depends on how the relaxation time changes with energy, and not on its length. The second set of values has scattering in proportion to the density of states, which in doped crystals missed measurements by more, nearly always falling short, and sometimes had the wrong sign.", "The highest power factor is sought among the dopings of 10¹⁷ to 10²¹ per cm³ that give the coefficient the carriers' own sign, and leave the Fermi level within 0.5 eV of the gap.", "Doping only moves the Fermi level in the static crystal's bands, which is crude at 10²¹ per cm³. Phonon drag and polarons are left out, and whether the crystal can be so doped or so heated isn't calculated.", "The remaining notes are on the crystal's structure and ground state.", "A real form can lie above another if it is made at high pressure or temperature. DFT can also misrank two forms, as r²SCAN puts rutile above anatase, and hcp Co above bcc.", "The gap in r²SCAN is typically 20 to 30% too narrow, by our tests."], "caution": "The crystal's structure or ground state is in some doubt; see the notes after the results.", "values": {"net_doping_per_cm3": [1e+18, 1e+19, 1e+20, 1e+21], "seebeck_coefficient_microvolt_per_K": {"300 K": [526, 330, 147, 38], "600 K": [615, 417, 225, 73], "900 K": [667, 469, 274, 104]}, "seebeck_coefficient_with_scattering_by_density_of_states_microvolt_per_K": {"300 K": [472, 279, 112, 24], "600 K": [568, 371, 184, 48], "900 K": [621, 423, 231, 72]}, "conductivity_over_relaxation_time_1e18_per_ohm_m_s": {"300 K": [0.059, 0.59, 6.0, 59], "600 K": [0.06, 0.6, 6.0, 58], "900 K": [0.059, 0.59, 5.9, 58]}, "fermi_level_below_the_valence_band_top_eV": {"300 K": [-0.09, -0.03, 0.06, 0.28], "600 K": [-0.23, -0.11, 0.02, 0.28], "900 K": [-0.4, -0.22, -0.03, 0.27]}, "conductivity_mass_in_electron_masses": {"300 K": [0.47, 0.47, 0.47, 0.48], "600 K": [0.47, 0.47, 0.47, 0.48], "900 K": [0.48, 0.48, 0.48, 0.49]}, "seebeck_mass_in_electron_masses": {"300 K": [1.3, 1.3, 1.3, 1.3], "600 K": [1.3, 1.3, 1.3, 1.3], "900 K": [1.3, 1.3, 1.3, 1.3]}, "highest_power_factor_over_relaxation_time_1e10_W_per_m_K2_s": {"300 K": 13, "600 K": 37, "900 K": 66}, "doping_at_that_power_factor_per_cm3": {"300 K": 1e+20, "600 K": 4e+20, "900 K": 6e+20}, "seebeck_coefficient_at_that_power_factor_microvolt_per_K": {"300 K": 134, "600 K": 132, "900 K": 139}, "gap_of_these_bands_eV": 5.29}, "structure": {"origin_choice": 2, "cell": {"a": 3.56}, "sites": [["C", "8a", 0.125, 0.125, 0.125]], "relaxed_in": "r²SCAN", "starting_structure": "a measured one from the Crystallography Open Database"}, "ground_state": {"method": "r²SCAN", "program": "dft", "energy_above_hull_meV_per_atom": 113, "magnetic_order": "none"}, "notes_on_the_results": {"notes": ["The bands are r²SCAN's, corrected by a fit to HSE06's own levels at 70 k-points. Near the edges the fit misses a point that is left out of it by about 2 meV, on average.", "The bands have a gap of 5.29 eV, against a gap of 4.36 eV in r²SCAN with spin–orbit coupling.", "Within 0.3 eV of their top, the valence bands have maxima at Γ (one valley, shared by 3 bands).", "The remaining notes are on the crystal's structure and ground state.", "Another structure of this formula, a measured one (COD 1200018) in space group R-3m, whose strongest bonds, judged by their lengths, form layers, lies 113 meV per atom below the crystal."]}, "run_times": {"this_property": ["r²SCAN+SOC single point with band energies, 5 runs (2 atoms, 9×9×9 k-mesh): from 1 s (bands at 22 k-points) to 3 s (bands at 123 k-points) on 4 vCPUs (AMD EPYC), summing to 11 s.", "Gaussian-process model of a hybrid's correction to the bands, 3 runs: 1 to 2 s each on 4 vCPUs (AMD EPYC), summing to 5 s.", "HSE06+SOC single point with band energies, 2 runs (2 atoms, 432 k-points, light settings): 20 s (bands at 20 k-points) and 49 s (bands at 28 k-points) on 16 vCPUs (AMD EPYC).", "BoltzTraP2, band interpolation and Boltzmann transport (2 atoms, 5 bands, 325 irreducible k-points): 97 s on 4 vCPUs (AMD EPYC).", "BoltzTraP2, band interpolation and search for valleys (2 atoms, 5 bands, 325 irreducible k-points): 94 s on 4 vCPUs (AMD EPYC).", "Together these used 32 vCPU-minutes."]}}